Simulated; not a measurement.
{"property": "core-level binding energies and their shifts (XPS)", "surface": "hydroxylated monoclinic HfO₂(001), with 7.6 bridging OH per nm²", "species": "C4F6 (hexafluorobutadiene), after a reaction on the surface. It has become C4HF6 (with H from the slab, bonded to the surface's Hf and O). Within the slab 1 O–H bond opened.", "structure_from": "r²SCAN+rVV10 in our DFT code relaxed it, after a search with a learned potential. That search was for the whole adsorbate and met this product on the way, so other products may lie lower, and the barrier to it wasn't calculated. In that functional it lies at -1.65 eV from the clean slab and the free adsorbate.", "series": ["Core levels of the products of the adsorption of the fluorocarbons on hydroxylated monoclinic HfO₂(001), with 7.6 bridging OH per nm², changing the carbon frame", "Core levels of the products of the adsorption of C4F6 on hydroxylated HfO₂, changing its form and face", "Core levels of the products of the adsorption of C4F6 on monoclinic HfO₂(001), changing how the surface is ended"], "slab": "The slab was cut from the bulk crystal, with 4 trilayers, of which the lowest is held. Water was split on it, at places that were sought with the learned potential PET-MAD and ranked in r²SCAN+rVV10. Its back has the same ending, which is held too. Here its cell has 16 H, 72 O, 32 Hf, 6 F and 4 C in all, on 1.06 nm², which makes 0.95 of the added species per nm².", "definition": "A binding energy is the energy that takes one electron out of that atom's core shell, with the other electrons relaxed and the nuclei held, as in the main line of an X-ray photoelectron spectrum (XPS). It counts from the clean face's vacuum level, with the substrate's own lines held where they are on the clean face, as spectra are aligned in practice. A measured spectrum counts from the sample's Fermi level, and so lies several eV lower, so it's the distances between the lines here, the substrate's included, that compare with one. A shift is this line less the other, so that a positive one is a higher binding energy. Its initial-state part is the change in the depth of the shell's Kohn–Sham level without a hole, and its final-state part is the rest, which is negative where the hole is better screened. Satellites, multiplets and vibrations are left out.", "method": "Plane-wave PAW DFT in VASP 6.6.1, in r²SCAN, HSE06 and PBEsol, all on that one structure, with a cutoff of 450 eV, real-space projectors, Gaussian smearing of 0.05 eV, the Γ point, and the Coulomb kernel cut off across the vacuum. The PAW files are H, O, Hf_sv_GW, F and C. Each energy is the difference of two self-consistent total energies, with and without the hole (ΔSCF). The hole is spherical and has no spin, and the rest of the core is frozen. The runs have no spin. The electron leaves the slab. Our own classical correction turns the thin slab, with a hole in every cell, into a thick solid with one hole. It treats the hole as a charge in a layered dielectric (after Komsa and Pasquarello, Phys. Rev. Lett. 110, 095505, 2013), whose permittivity is the slab's own answer to a field in r²SCAN. With a hole the bands' fillings are held, with few or no empty bands, so VASP's warnings of too few bands and of their order are expected. The energy is minimised until a step gains under 3 meV, or for at most 16 steps (twice, if those still gain over 30), in PBEsol from the ground state's orbitals, and then in each other functional from the last one's. That aims at the state which grows out of the ground state, though where the hole pulls an empty level down, electrons can drift into it. Charges are Bader's, from critic2, and count the hole's own. They're only a rough guide to a shift, since a hole makes its atom's basin swell, and the border between two atoms of one element moves easily. So a species' gain of Bader electrons overstates what the hole draws from the slab, most of all where its atom is bonded to the surface. A bond here is a distance within about 0.4 Å of the sum of two covalent radii.", "scale": "The calculation gives only differences, so each functional is made to match one measured line of each element, which no shift depends on: F 1s at 694.31 eV in HF gas (as given by Beach, 1985); C 1s at 290.84 eV in CH4 gas (as given by Wang and Chong, 2025); Hf 4f7/2 at 14.2 eV from the Fermi level in hafnium (as given by the X-Ray Data Booklet), with HSE06 made to match r²SCAN on HfCl4 gas instead; O 1s at 539.9 eV in H2O gas (as given by Ozaki et al., 2016). ", "known_errors": "Our lab check was on OH, water and small molecules on oxides, half of them on TiO₂. r²SCAN missed 14 measured shifts between two lines of one element in one sample by 0.30 eV on average, or 11% of their mean size (HSE06 by 0.31 eV and PBEsol by 0.29 eV), and by 1.1 at most, and had the right sign in 14 of the 14 of 0.2 eV or more. It missed 4 distances between lines of unlike elements by 0.34 eV on average, or 0.16% (HSE06 by 0.26 eV and PBEsol by 0.53 eV), and by 0.5 at most. That met our own marks. It had no case like this one, with such a species on this sort of substrate, so these values' errors may be larger. A transition metal's own line in a compound is less sure: r²SCAN missed 6 measured shifts of Ti, Cr, Fe and Co between gases by 0.45 eV on average, or 18% (HSE06 by 0.30 eV). The scale of Hf is set in a metallic crystal, and carries over to other materials less well. On such scales r²SCAN's binding energies of gases were off from measurements by -0.1 to +0.1 eV for Sn, -1.2 to -0.3 eV for Ti, -1.1 to -0.3 eV for Cr, +0.3 to +0.4 eV for Fe and +0.2 to +0.9 eV for Co (at most 0.3%), and no other element was tested. A distance between such a line and another element's has that error too, and shifts between like compounds should be surer. On the molecules by which we chose the PAW files, r²SCAN's shifts differed on average from those of all-electron PySCF, whose whole core relaxes, by 0.03 eV for F (3%; 8 molecules; 0.01 eV in the final-state part alone), 0.05 eV for C (1%; 10 molecules; 0.03 eV in the final-state part alone), 0.04 eV for Hf (2%; 3 molecules; 0.25 eV in the final-state part alone) and 0.03 eV for O (2%; 8 molecules; 0.05 eV in the final-state part alone). In tests on a few insulators and semiconductors, a line moved by 0.03 eV on average and 0.16 at most with the holes twice as far apart, at the same coverage (21 holes, in PBEsol); by 0.03 eV on average and 0.10 at most with a thicker slab (9 holes, in PBEsol); by 0.01 eV on average and 0.08 at most with a finer k-mesh (15 holes, in PBEsol); by 0.03 eV on average and 0.13 at most with a cutoff of 600 eV and exact projectors (9 holes, in r²SCAN). Between our thin slabs of one compound, the distance of the substrate's own lines from each other varies by up to about 0.4 eV (0.7 in SrTiO₃). No shift of a surface species from a free molecule was checked against measurements, and such a one also has the error of the face's vacuum level. The lines are for this coverage, and include the field of the species in the other cells. In three PBEsol tests outside metals, a quarter of the coverage moved a line by 0.14 to 0.37 eV, or 14 to 27% of the species' change to the vacuum level. A line also depends on its structure: bonds 0.02 Å shorter moved one molecule's Hf 4f by 0.22 eV.", "substrate": {"about": "Its own lines are of a hole on one atom near the clean slab's middle, which is only 5 Å under its outermost atoms, moved by their initial-state shifts to the mean of that element's atoms there.", "binding_energy_eV": {"Hf 4f7/2": {"r²SCAN": 21.39, "HSE06": 21.39, "PBEsol": 21.0}, "O 1s": {"r²SCAN": 535.3, "HSE06": 535.31, "PBEsol": 535.4}}, "standard_deviation_of_those_atoms'_levels_in_r²SCAN_eV": {"Hf": 0.03, "O": 0.16}, "electronic_permittivity_in_the_slab's_middle_in_r²SCAN": 4.3, "change_of_the_vacuum_level_from_the_clean_face's_in_r²SCAN_eV": 0.0}, "lines": [{"line": "F 1s", "atom": "F1", "which_is": "F in C4HF6, bonded to C, and to Hf of the surface", "atoms_like_it_with_itself": 1, "bond_lengths_ang": {"C": [1.45], "surface Hf": [2.45]}, "height_over_the_clean_face's_outermost_heavy_atom_ang": 1.0, "binding_energy_eV": {"r²SCAN": 692.05, "HSE06": 692.09, "PBEsol": 691.96}, "shifts": [{"from": "free C4F6's F bonded to C (the mean of 2 such atoms, at 693.71 eV in r²SCAN)", "eV": {"r²SCAN": -1.66, "HSE06": -1.67, "PBEsol": -1.74}, "initial-state_part_in_r²SCAN_eV": 0.13, "final-state_part_in_r²SCAN_eV": -1.79}], "in_r²SCAN": {"bader_charge_without_and_with_the_hole_e": [-0.66, 0.02], "species'_gain_of_bader_electrons_with_the_hole": 0.14, "correction_for_the_hole's_images_already_included_eV": 3.47}}, {"line": "C 1s", "atom": "C2", "which_is": "C in C4HF6, bonded to 2 F and C, and to O of the surface", "atoms_like_it_with_itself": 1, "bond_lengths_ang": {"F": [1.36, 1.38], "C": [1.53], "surface O": [1.34]}, "height_over_the_clean_face's_outermost_heavy_atom_ang": 1.2, "binding_energy_eV": {"r²SCAN": 296.67, "HSE06": 296.96, "PBEsol": 296.41}, "shifts": [{"from": "free C4F6's C bonded to 2 F and C", "eV": {"r²SCAN": 0.57, "HSE06": 0.69, "PBEsol": 0.45}, "initial-state_part_in_r²SCAN_eV": 1.32, "final-state_part_in_r²SCAN_eV": -0.75}], "in_r²SCAN": {"bader_charge_without_and_with_the_hole_e": [1.81, 0.72], "species'_gain_of_bader_electrons_with_the_hole": 0.75, "correction_for_the_hole's_images_already_included_eV": 3.43}}, {"line": "F 1s", "atom": "F3", "which_is": "F in C4HF6, bonded to C", "atoms_like_it_with_itself": 3, "bond_lengths_ang": {"C": [1.36]}, "height_over_the_clean_face's_outermost_heavy_atom_ang": 1.9, "binding_energy_eV": {"r²SCAN": 692.72, "HSE06": 692.77, "PBEsol": 692.61}, "shifts": [{"from": "free C4F6's F bonded to C (the mean of 6 such atoms, at 694.42 eV in r²SCAN, which lie from 693.71 to 694.79)", "eV": {"r²SCAN": -1.7, "HSE06": -1.7, "PBEsol": -1.79}, "initial-state_part_in_r²SCAN_eV": -0.51, "final-state_part_in_r²SCAN_eV": -1.19}], "in_r²SCAN": {"bader_charge_without_and_with_the_hole_e": [-0.67, 0.06], "species'_gain_of_bader_electrons_with_the_hole": 0.2, "range_of_the_like_atoms'_initial-state_shifts_from_this_one_eV": [-0.08, 0.01], "correction_for_the_hole's_images_already_included_eV": 3.49}}, {"line": "F 1s", "atom": "F4", "which_is": "F in C4HF6, bonded to C", "atoms_like_it_with_itself": 2, "bond_lengths_ang": {"C": [1.3]}, "height_over_the_clean_face's_outermost_heavy_atom_ang": 4.8, "binding_energy_eV": {"r²SCAN": 694.15, "HSE06": 694.21, "PBEsol": 694.08}, "shifts": [{"from": "free C4F6's F bonded to C (the mean of 4 such atoms, at 694.78 eV in r²SCAN)", "eV": {"r²SCAN": -0.62, "HSE06": -0.62, "PBEsol": -0.68}, "initial-state_part_in_r²SCAN_eV": 0.17, "final-state_part_in_r²SCAN_eV": -0.79}], "in_r²SCAN": {"bader_charge_without_and_with_the_hole_e": [-0.64, 0.08], "species'_gain_of_bader_electrons_with_the_hole": 0.14, "correction_for_the_hole's_images_already_included_eV": 3.93}}, {"line": "C 1s", "atom": "C5", "which_is": "C in C4HF6, bonded to H, F and 2 C", "atoms_like_it_with_itself": 1, "bond_lengths_ang": {"H": [1.09], "F": [1.45], "C": [1.46, 1.53]}, "height_over_the_clean_face's_outermost_heavy_atom_ang": 1.6, "binding_energy_eV": {"r²SCAN": 292.95, "HSE06": 293.2, "PBEsol": 292.77}, "shifts": [{"from": "free C4F6's C bonded to 2 C and F", "eV": {"r²SCAN": -1.22, "HSE06": -1.13, "PBEsol": -1.33}, "initial-state_part_in_r²SCAN_eV": 0.01, "final-state_part_in_r²SCAN_eV": -1.23}], "in_r²SCAN": {"bader_charge_without_and_with_the_hole_e": [0.45, -0.56], "species'_gain_of_bader_electrons_with_the_hole": 0.21, "correction_for_the_hole's_images_already_included_eV": 3.51}}, {"line": "C 1s", "atom": "C6", "which_is": "C in C4HF6, bonded to 2 C and F", "atoms_like_it_with_itself": 1, "bond_lengths_ang": {"C": [1.33, 1.46], "F": [1.34]}, "height_over_the_clean_face's_outermost_heavy_atom_ang": 3.0, "binding_energy_eV": {"r²SCAN": 293.18, "HSE06": 293.35, "PBEsol": 293.08}, "shifts": [{"from": "free C4F6's C bonded to 2 C and F", "eV": {"r²SCAN": -0.98, "HSE06": -0.98, "PBEsol": -1.01}, "initial-state_part_in_r²SCAN_eV": 0.01, "final-state_part_in_r²SCAN_eV": -0.99}], "in_r²SCAN": {"bader_charge_without_and_with_the_hole_e": [0.78, -0.49], "species'_gain_of_bader_electrons_with_the_hole": 0.16, "correction_for_the_hole's_images_already_included_eV": 3.75}}, {"line": "C 1s", "atom": "C7", "which_is": "C in C4HF6, bonded to 2 F and C", "atoms_like_it_with_itself": 1, "bond_lengths_ang": {"F": [1.3, 1.31], "C": [1.33]}, "height_over_the_clean_face's_outermost_heavy_atom_ang": 3.5, "doubt": "Its energy was slow to settle, probably as electrons drifted into a level that the hole pulls down. So every functional's value may include some or all of that transfer, and a measured line may be split, or lie higher. ", "binding_energy_eV": {"r²SCAN": 295.41, "HSE06": 295.63, "PBEsol": 295.22}, "shifts": [{"from": "free C4F6's C bonded to 2 F and C", "eV": {"r²SCAN": -0.68, "HSE06": -0.63, "PBEsol": -0.75}, "initial-state_part_in_r²SCAN_eV": 0.22, "final-state_part_in_r²SCAN_eV": -0.9}], "in_r²SCAN": {"bader_charge_without_and_with_the_hole_e": [1.16, 0.28], "species'_gain_of_bader_electrons_with_the_hole": 0.19, "correction_for_the_hole's_images_already_included_eV": 3.73}}, {"line": "Hf 4f7/2", "atom": "Hf8", "which_is": "surface Hf bonded to 6 O, and to F of the species", "atoms_like_it_with_itself": 1, "bond_lengths_ang": {"O": [2.02, 2.04, 2.09, 2.09, 2.15, 2.32], "species F": [2.45]}, "height_over_the_clean_face's_outermost_heavy_atom_ang": -1.1, "binding_energy_eV": {"r²SCAN": 21.2, "HSE06": 21.21, "PBEsol": 20.83}, "shifts": [{"from": "the substrate's own line", "eV": {"r²SCAN": -0.19, "HSE06": -0.17, "PBEsol": -0.17}, "initial-state_part_in_r²SCAN_eV": -0.36, "final-state_part_in_r²SCAN_eV": 0.17}], "in_r²SCAN": {"bader_charge_without_and_with_the_hole_e": [2.64, 2.8], "correction_for_the_hole's_images_already_included_eV": 3.04}}, {"line": "O 1s", "atom": "O9", "which_is": "surface O bonded to 2 Hf, and to C of the species", "atoms_like_it_with_itself": 1, "bond_lengths_ang": {"Hf": [2.17, 2.26], "species C": [1.34]}, "height_over_the_clean_face's_outermost_heavy_atom_ang": -0.1, "binding_energy_eV": {"r²SCAN": 537.89, "HSE06": 537.94, "PBEsol": 537.86}, "shifts": [{"from": "the substrate's own line", "eV": {"r²SCAN": 2.59, "HSE06": 2.63, "PBEsol": 2.46}, "initial-state_part_in_r²SCAN_eV": 1.55, "final-state_part_in_r²SCAN_eV": 1.04}], "in_r²SCAN": {"bader_charge_without_and_with_the_hole_e": [-1.29, -0.75], "correction_for_the_hole's_images_already_included_eV": 3.25}}, {"line": "O 1s", "atom": "O10", "which_is": "surface O bonded to 2 Hf", "atoms_like_it_with_itself": 1, "bond_lengths_ang": {"Hf": [1.96, 2.02]}, "height_over_the_clean_face's_outermost_heavy_atom_ang": -0.8, "binding_energy_eV": {"r²SCAN": 534.17, "HSE06": 534.13, "PBEsol": 534.32}, "shifts": [{"from": "the substrate's own line", "eV": {"r²SCAN": -1.13, "HSE06": -1.18, "PBEsol": -1.09}, "initial-state_part_in_r²SCAN_eV": -1.15, "final-state_part_in_r²SCAN_eV": 0.02}], "in_r²SCAN": {"bader_charge_without_and_with_the_hole_e": [-1.26, -0.76], "correction_for_the_hole's_images_already_included_eV": 3.08}}], "agreement_of_the_functionals": {"shifts_whose_sign_they_agree_on": 10, "shifts_whose_sign_they_disagree_on": 0, "their_mean_span": "0.11 eV, or 10% of the shifts' mean size"}, "clean_face's_top_atoms'_binding_energies_in_r²SCAN_eV": ["O bonded to H and 2 Hf, 0.0 Å deep: 536.45", "Hf bonded to 6 O, 1.2 Å deep: 21.38", "Hf bonded to 7 O, 1.5 Å deep: 21.54", "O bonded to 2 Hf, 0.3 Å deep: 534.67", "O bonded to 3 Hf, 1.7 Å deep: 535.20", "O bonded to 4 Hf, 2.8 Å deep: 535.68", "O bonded to H and 2 Hf, 0.7 Å deep: 536.60"], "structure": {"about": "In Å, with z along the outward normal. The atoms with lines are numbered, and the rest of the species and the slab's nearest atoms follow.", "cell_ang": [[10.179, 0.0, 0.0], [0.0, 10.368, 0.0], [0.0, 0.0, 26.0]], "atoms": ["F1 0.00 0.00 0.00", "C2 2.32 0.33 0.22", "F3 3.43 -0.05 0.92", "F4 0.54 -2.31 3.78", "C5 1.17 -0.62 0.59", "C6 0.94 -0.85 2.01", "C7 0.74 -2.07 2.51", "Hf8 -0.92 -0.73 -2.15", "O9 2.59 0.40 -1.08", "O10 0.75 -1.82 -1.86", "H 1.32 -1.55 0.04", "F 0.73 -3.16 1.79", "F 0.92 0.20 2.85", "F 1.98 1.58 0.71", "Hf 1.92 -3.27 -2.48", "H 3.09 2.91 -0.24", "O -2.47 0.32 -1.33", "O -1.57 -2.13 -3.56", "O 0.22 0.91 -2.75", "O -1.88 -2.25 -0.98", "Hf 4.08 -0.73 -2.19", "Hf 1.92 1.98 -2.56", "O 3.26 -2.21 -0.97", "O -2.05 0.39 -3.84", "O 3.30 2.91 -1.18", "O 2.96 0.40 -3.71", "H -1.34 2.29 -0.50", "H -1.36 -2.93 -0.55", "O 1.23 -2.63 -4.46", "O 0.25 -4.42 -2.83", "H 6.55 -0.93 -1.42", "H 3.80 -2.89 -0.55", "O 5.26 0.86 -2.72", "O 3.52 -2.10 -3.56", "O 0.79 3.55 -1.64", "Hf -3.10 1.82 -2.47", "Hf -3.07 -3.30 -2.47", "H 1.43 4.25 -1.35"]}, "run_times": ["the ground state of a slab in VASP, in PBEsol and then r²SCAN and then HSE06, with its answer to a field (130 atoms): 2,043 s on 16 vCPUs (AMD EPYC).", "a core hole of a slab in VASP, in PBEsol and then r²SCAN and then HSE06, 10 runs (130 atoms): 1,258 to 2,004 s each on 16 vCPUs (AMD EPYC, Intel Xeon)."]}